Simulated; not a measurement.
{"property": "core-level binding energies and their shifts (XPS)", "surface": "bare RuAl(110)", "species": "SiH2 (silylene), after a reaction on the surface. It is split into SiH (bonded to the surface's Ru) and H (bonded to the surface's Ru). Within the adsorbate 1 Si–H bond opened.", "structure_from": "r²SCAN+rVV10 in our DFT code relaxed it, after a search with a learned potential. That search was for the whole adsorbate and met this product on the way, so other products may lie lower, and the barrier to it wasn't calculated. In that functional it lies at -5.26 eV from the clean slab and the free adsorbate.", "series": ["Core levels of the products of the adsorption of SiHx on bare RuAl(110), changing the number of H", "Core levels of the products of the adsorption of SiH2 on bare silicides and aluminides, changing the compound"], "slab": "The slab was cut from the bulk crystal, with 4 atomic layers. The lowest 2 are held at the bulk's places. Here its cell has 32 Ru, 32 Al, Si and 2 H in all, on 1.00 nm², which makes 1.00 of the added species per nm².", "definition": "A binding energy is the energy that takes one electron out of that atom's core shell, with the other electrons relaxed and the nuclei held, as in the main line of an X-ray photoelectron spectrum (XPS). It counts from the Fermi level. For a shift from a gas, the clean face's work function is added. A shift is this line less the other, so that a positive one is a higher binding energy. Its initial-state part is the change in the depth of the shell's Kohn–Sham level without a hole, and its final-state part is the rest, which is negative where the hole is better screened. Satellites, multiplets and vibrations are left out.", "method": "Plane-wave PAW DFT in VASP 6.6.1, in r²SCAN, RPBE and PBEsol, all on that one structure, with a cutoff of 450 eV, real-space projectors, Gaussian smearing of 0.15 eV, a Γ-centred 3×3 mesh, and the Coulomb kernel cut off across the vacuum. The PAW files are Ru, Al_GW, Si_GW and H. Each energy is the difference of two self-consistent total energies, with and without the hole (ΔSCF). The hole is spherical and has no spin, and the rest of the core is frozen. The runs have no spin. The electron goes to the Fermi level. Our own classical correction, for a charge and its mirror image with the calculated dipole, takes out the repulsion of the hole's periodic images. Charges are Bader's, from critic2, and count the hole's own. They're only a rough guide to a shift, since a hole makes its atom's basin swell, and the border between two atoms of one element moves easily. So a species' gain of Bader electrons overstates what the hole draws from the slab, most of all where its atom is bonded to the surface. A bond here is a distance within about 0.4 Å of the sum of two covalent radii. For H that is 0.3 Å, so a line's fragment may be named without an H that bridges to the surface.", "scale": "The calculation gives only differences, so each functional is made to match one measured line of each element, which no shift depends on: Si 2p3/2 at 107.1 eV in SiH4 gas (our estimate from the 107.3 eV that Ozaki et al., 2016 give for Si 2p, which we take for the doublet's centre); Ru 3d5/2 at 280 eV from the Fermi level in ruthenium (as given by the X-Ray Data Booklet); Al 2p3/2 at 72.7 eV from the Fermi level in aluminium (as given by Preobrajenski et al., 2021).", "known_errors": "Our lab check was on faces of metals, clean and with atoms or small molecules. r²SCAN missed 19 measured shifts of the substrate's own top atoms by 0.07 eV on average, or 20% of their mean size (RPBE by 0.06 eV and PBEsol by 0.06 eV), and by 0.1 at most, and had the right sign in 15 of the 15 of 0.2 eV or more. It missed 34 binding energies by 0.20 eV on average, or 0.05% (RPBE by 0.26 eV and PBEsol by 0.27 eV), and by 0.7 at most. In a change of those from one species or surface to another it missed by 0.29 eV, or 23% of the changes' mean size. That met our own marks. It had no case like this one, with such a species on this sort of substrate, so these values' errors may be larger. The scale of Ru and Al is set in a metallic crystal, and carries over to other materials less well. On such scales r²SCAN's binding energies of gases were off from measurements by -0.1 to +0.1 eV for Sn, -1.2 to -0.3 eV for Ti, -1.1 to -0.3 eV for Cr, +0.3 to +0.4 eV for Fe and +0.2 to +0.9 eV for Co (at most 0.3%), and no other element was tested. A distance between such a line and another element's has that error too, and shifts between like compounds should be surer. On the molecules by which we chose the PAW files, r²SCAN's shifts differed on average from those of all-electron PySCF, whose whole core relaxes, by 0.18 eV for Si (7%; 6 molecules; 0.11 eV in the final-state part alone), 0.34 eV for Ru (5%; 3 molecules; 0.07 eV in the final-state part alone) and 0.15 eV for Al (6%; 6 molecules; 0.09 eV in the final-state part alone). In tests on Al, Cu or Ru, a line moved by 0.02 eV on average and 0.07 at most with the holes twice as far apart, at the same coverage (6 holes, in PBEsol); by 0.01 eV on average and 0.02 at most with a finer k-mesh (6 holes, in PBEsol); by 0.04 eV on average and 0.14 at most with a cutoff of 600 eV and exact projectors (6 holes, in r²SCAN). At the top of a tall species the holes' distance moved one by 0.11 eV. No thicker slab of a metal was tested. No shift of a surface species from a free molecule was checked against measurements, and such a one also has the error of the face's vacuum level. The lines are for this coverage, and include the field of the species in the other cells. In three PBEsol tests outside metals, a quarter of the coverage moved a line by 0.14 to 0.37 eV, or 14 to 27% of the species' change to the vacuum level. A line also depends on its structure: bonds 0.02 Å shorter moved one molecule's Hf 4f by 0.22 eV.", "substrate": {"about": "Its own lines are of a hole in a supercell of 128 atoms of the bulk crystal, at the slab's calculated lattice. The scales' crystals have lattices of their own, so even a pure metal's line can differ a little from the one that sets its scale.", "binding_energy_eV": {"Ru 3d5/2": {"r²SCAN": 278.67, "RPBE": 278.71, "PBEsol": 278.68}, "Al 2p3/2": {"r²SCAN": 71.62, "RPBE": 71.71, "PBEsol": 71.67}}, "clean_face's_work_function_eV": {"r²SCAN": 4.75, "RPBE": 4.58, "PBEsol": 4.8}, "work_function_with_the_species_in_r²SCAN_eV": 4.64}, "lines": [{"line": "Si 2p3/2", "atom": "Si1", "which_is": "Si in SiH, bonded to H, and to 2 Ru of the surface", "atoms_like_it_with_itself": 1, "bond_lengths_ang": {"H": [1.5], "surface Ru": [2.27, 2.27]}, "height_over_the_clean_face's_outermost_heavy_atom_ang": 1.8, "binding_energy_eV": {"r²SCAN": 99.17, "RPBE": 99.24, "PBEsol": 99.34}, "shifts": [{"from": "free SiH2's Si bonded to 2 H", "eV": {"r²SCAN": -4.37, "RPBE": -4.48, "PBEsol": -4.28}, "initial-state_part_in_r²SCAN_eV": 0.1, "final-state_part_in_r²SCAN_eV": -4.47}], "in_r²SCAN": {"bader_charge_without_and_with_the_hole_e": [1.07, -0.08], "species'_gain_of_bader_electrons_with_the_hole": 1.8, "correction_for_the_hole's_images_already_included_eV": 0.0}}, {"line": "Ru 3d5/2", "atom": "Ru2", "which_is": "surface Ru bonded to H, 6 Al and 4 Ru, and to Si of the species", "atoms_like_it_with_itself": 1, "bond_lengths_ang": {"H": [1.75], "Al": [2.58, 2.58, 2.62, 2.62, 2.66, 2.68], "Ru": [2.89, 3.04, 3.04, 3.09], "species Si": [2.27]}, "height_over_the_clean_face's_outermost_heavy_atom_ang": 0.1, "binding_energy_eV": {"r²SCAN": 279.06, "RPBE": 279.07, "PBEsol": 279.02}, "shifts": [{"from": "the substrate's own line", "eV": {"r²SCAN": 0.39, "RPBE": 0.36, "PBEsol": 0.33}, "initial-state_part_in_r²SCAN_eV": 0.32, "final-state_part_in_r²SCAN_eV": 0.07}], "in_r²SCAN": {"bader_charge_without_and_with_the_hole_e": [-1.81, -1.68], "correction_for_the_hole's_images_already_included_eV": 0.0}}, {"line": "Ru 3d5/2", "atom": "Ru3", "which_is": "surface Ru bonded to H, 6 Al and 4 Ru", "atoms_like_it_with_itself": 1, "bond_lengths_ang": {"H": [1.87], "Al": [2.56, 2.56, 2.6, 2.6, 2.6, 2.62], "Ru": [2.89, 3.01, 3.02, 3.03]}, "height_over_the_clean_face's_outermost_heavy_atom_ang": 0.0, "binding_energy_eV": {"r²SCAN": 278.6, "RPBE": 278.64, "PBEsol": 278.61}, "shifts": [{"from": "the substrate's own line", "eV": {"r²SCAN": -0.07, "RPBE": -0.07, "PBEsol": -0.07}, "initial-state_part_in_r²SCAN_eV": 0.05, "final-state_part_in_r²SCAN_eV": -0.12}], "in_r²SCAN": {"bader_charge_without_and_with_the_hole_e": [-1.66, -1.51], "correction_for_the_hole's_images_already_included_eV": 0.0}}, {"line": "Ru 3d5/2", "atom": "Ru4", "which_is": "surface Ru bonded to 6 Al and 4 Ru, and to Si of the species", "atoms_like_it_with_itself": 1, "bond_lengths_ang": {"Al": [2.56, 2.57, 2.61, 2.61, 2.63, 2.64], "Ru": [2.89, 3.01, 3.01, 3.09], "species Si": [2.27]}, "height_over_the_clean_face's_outermost_heavy_atom_ang": 0.1, "binding_energy_eV": {"r²SCAN": 278.89, "RPBE": 278.91, "PBEsol": 278.87}, "shifts": [{"from": "the substrate's own line", "eV": {"r²SCAN": 0.23, "RPBE": 0.2, "PBEsol": 0.19}, "initial-state_part_in_r²SCAN_eV": 0.2, "final-state_part_in_r²SCAN_eV": 0.03}], "in_r²SCAN": {"bader_charge_without_and_with_the_hole_e": [-1.99, -1.82], "correction_for_the_hole's_images_already_included_eV": 0.0}}], "agreement_of_the_functionals": {"shifts_whose_sign_they_agree_on": 3, "shifts_whose_sign_they_disagree_on": 0, "other_shifts_within_0.1_eV_of_zero_in_one_or_more": 1, "their_mean_span": "0.07 eV, or 6% of the shifts' mean size"}, "clean_face's_top_atoms'_binding_energies_in_r²SCAN_eV": ["Ru bonded to 6 Al and 4 Ru, 0.0 Å deep: 278.53", "Ru bonded to 8 Al and 6 Ru, 2.1 Å deep: 278.81"], "structure": {"about": "In Å, with z along the outward normal. The atoms with lines are numbered, and the rest of the species and the slab's nearest atoms follow.", "cell_ang": [[11.907, 0.0, 0.0], [-5.954, 8.42, 0.0], [0.0, 0.0, 20.0]], "atoms": ["Si1 0.00 0.00 0.00", "Ru2 -1.57 0.00 -1.64", "Ru3 -4.47 0.00 -1.71", "Ru4 1.52 0.00 -1.69", "H 0.02 0.01 1.50", "H -2.97 0.26 -0.62", "Al 2.95 -2.12 -1.74", "Al -5.98 -2.06 -1.76", "Al -5.98 2.07 -1.75", "Al 2.95 2.13 -1.74", "Al -3.00 2.15 -1.76", "Al -3.00 -2.14 -1.77", "Al -3.03 0.00 -3.87", "Al -0.02 -2.10 -1.76", "Al -0.02 2.11 -1.76", "Al -5.97 0.00 -3.85", "Al -0.02 0.00 -3.82", "Al 2.97 0.00 -3.90", "Ru 4.41 0.01 -1.78", "Ru -4.49 2.11 -3.85", "Ru 1.47 -2.10 -3.84", "Ru 1.47 2.11 -3.84", "Ru -4.49 -2.11 -3.86", "Ru -1.51 -2.10 -3.84", "Ru -1.51 2.10 -3.84"]}, "run_times": ["the ground state of a slab in VASP, in PBEsol and then RPBE and then r²SCAN (67 atoms): 867 s on 16 vCPUs (AMD EPYC).", "a core hole of a slab in VASP, in PBEsol and then RPBE and then r²SCAN, 4 runs (67 atoms): 648 to 963 s each on 16 vCPUs (AMD EPYC)."]}